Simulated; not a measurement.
{"formula": "Ba5Fe4S11", "space_group": "Pmn2_1", "property": "altermagnetism and spin splitting", "method": {"name": "r²SCAN+rVV10", "program": "dft", "known_error": "Its classing of a given order agreed with a second analysis for all 137 antiferromagnets in our tests, so it is as sure as the calculated order and structure."}, "notes": ["These values belong to the calculated collinear order, which may well not be the real one, and another order would have others.", "The remaining notes are on the crystal's structure and ground state.", "Without a U, the gap in r²SCAN+rVV10 of a compound with moments on an open d shell can be several times too narrow.", "r²SCAN+rVV10 can choose the wrong magnetic order, or give one to a crystal that really has none."], "caution": "The crystal's structure or ground state is in some doubt; see the notes after the results.", "values": {"is_altermagnet": false, "largest_spin_moment_within_a_sphere_μB": 3.46, "best_other_order_less_best_altermagnet_meV_per_magnetic_atom": -15}, "structure": {"cell": {"a": 16.023, "b": 7.24, "c": 8.852}, "sites": [["Ba", "2a", 0, 0.0283, 0], ["Ba", "4b", 0.1729, 0.5253, 0.241], ["Ba", "4b", 0.196, 0.9792, 0.6231], ["Fe", "2a", 0, 0.0448, 0.3853], ["Fe", "2a", 0, 0.385, 0.546], ["Fe", "4b", 0.117, 0.523, 0.8508], ["S", "2a", 0, 0.0892, 0.6383], ["S", "2a", 0, 0.3389, 0.2976], ["S", "2a", 0, 0.5817, 0.9752], ["S", "4b", 0.1174, 0.9345, 0.2904], ["S", "4b", 0.1184, 0.5402, 0.5957], ["S", "4b", 0.1726, 0.2555, 0.9292], ["S", "4b", 0.2023, 0.7473, 0.9232]], "relaxed_in": "r²SCAN+rVV10", "starting_structure": "a measured one from the Crystallography Open Database"}, "ground_state": {"method": "r²SCAN+rVV10", "program": "dft", "energy_above_hull_meV_per_atom": 0, "magnetic_order": "antiferromagnetic"}, "notes_on_the_results": {"notes": ["In the calculated order, spins are opposed in all of the Fe1–Fe2 pairs at 2.84 Å and in half of the Fe2–Fe3 pairs at 3.43 Å. An element's sites are numbered as they come in the structure. The real crystal's pattern can be another.", "It isn't an altermagnet, since a translation takes one spin's atoms to the other's, which makes the two spins' bands the same at every k-point. Of the orders that were searched, the best altermagnet lies 15 meV per Fe higher. That compares the best order of each sort on the structure and k-points of the search's rougher runs, and so leaves out what each gains by relaxing.", "The remaining notes are on the crystal's structure and ground state.", "A non-collinear magnetic order, of which none was calculated, is likely to be lower.", "In its magnetic order, a distortion shifts atoms by up to 0.03 Å, which is averaged out in the structure that is given."]}}